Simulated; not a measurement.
{"formula": "MgMn2(BO3)2", "space_group": "R3", "property": "effective masses", "method": {"name": "r²SCAN+U without spin–orbit coupling or phonons, as the bare bands' conductivity masses, averaged over each edge's carriers at 300 K", "program": "The DFT code and BoltzTraP2 26.3.1"}, "notes": ["A carrier's mass is the harmonic mean over directions.", "The distance to the next band is the least at one k-point, among the states within 0.1 eV of the edge.", "A density-of-states mass is that of one band with both spins which would hold as many carriers.", "The moments are held in their order, which a real crystal may have lost at 300 K. Another order, even of nearly the same energy, can halve or double a heavy mass.", "These masses can depend strongly on the U, and with the same U two codes differed by a quarter in one of our tests. Real carriers in such a crystal may hop as small polarons, which are left out.", "Coordinates of k are in the reciprocal axes of the conventional cell.", "The remaining notes are on the crystal's structure and ground state.", "In our tests on oxides of divalent Mn or Ni, the gap in r²SCAN with a U was mostly too narrow, by up to 1.8 eV.", "r²SCAN+U can choose the wrong magnetic order, or give one to a crystal that really has none."], "caution": "Some of these results are doubtful; see the notes after them.", "values": {"electron_mass_mₑ": 0.5, "electron_masses_by_direction_mₑ": {"in the ab plane": 0.53, "along c": 0.46}, "electron_density_of_states_mass_mₑ": 0.31, "effective_density_of_conduction_states_at_300_K_per_cm3": 4.4e+18, "conduction_bottom_at": "Γ", "distance_to_the_next_conduction_band_of_its_spin_eV": 1.52, "distance_to_the_conduction_bottom_of_the_other_spin_eV": 0.27, "hole_mass_mₑ": 5.5, "hole_masses_by_direction_mₑ": {"in the ab plane": 6.1, "along c": 4.5}, "hole_density_of_states_mass_mₑ": 7.7, "effective_density_of_valence_states_at_300_K_per_cm3": 5.4e+20, "valence_top_at": "near k = (0, 0, 0.28)", "distance_to_the_next_valence_band_of_its_spin_eV": 0.0, "distance_to_the_valence_top_of_the_other_spin_eV": 0.3}, "structure": {"cell": {"a": 4.849, "c": 16.235}, "sites": [["Mg", "3a", 0, 0, 0], ["Mn", "3a", 0, 0, 0.1891], ["Mn", "3a", 0, 0, 0.3767], ["B", "3a", 0, 0, 0.6059], ["B", "3a", 0, 0, 0.766], ["O", "9b", 0.0288, 0.6236, 0.4301], ["O", "9b", 0.0553, 0.373, 0.2746]], "relaxed_in": "r²SCAN+U (U = 1.7 eV on Mn)", "starting_structure": "a calculated one from the Materials Project"}, "ground_state": {"method": "r²SCAN+U", "program": "dft", "energy_above_hull_meV_per_atom": 37, "magnetic_order": "ferrimagnetic"}, "notes_on_the_results": {"notes": ["The remaining notes are on the crystal's structure and ground state.", "The crystal's relaxation moved far from the starting structure.", "The crystal's relaxation began in space group P1 with 11 atoms in the primitive cell, and ended within 0.03 Å of the higher symmetry of space group R3."], "on_the_method": {"known_error": "We have no test on magnets or on bands as narrow as its holes', whose masses depend strongly on the functional and the U, and whose real carriers often hop as small polarons."}}, "run_times": {"this_property": ["r²SCAN+U single point with band energies, 6 runs (11 atoms, 360 k-points, spin-polarised): from 17 s (bands at 1 k-point) to 36 s (bands at 320 k-points) on 16 vCPUs (AMD EPYC), summing to 2.8 min.", "BoltzTraP2, band interpolation and Boltzmann transport (11 atoms, 6 bands, 791 irreducible k-points): 22 s on 4 vCPUs (AMD EPYC).", "Together these used 47 vCPU-minutes."]}}